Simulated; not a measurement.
{"formula": "SrPd5Sb3", "space_group": "Cmcm", "property": "orbital make-up of the electronic states", "method": {"name": "r²SCAN, with Löwdin's projections of the states", "program": "our DFT code", "known_error": "In our tests on 61 crystals, our DFT code and VASP agreed within 0.05 eV on a centre and 1 point on a share nine times in ten, but another choice of orbitals often changes a share by 10 to 60% of itself, and typically moves a centre by 0.1 eV, or by 0.3 for an early metal's d and 0.7 for a metal's p."}, "notes": ["Our DFT code projects the states on free atoms' orbitals, made orthogonal by Löwdin's method, and our own script averages over energy, so counts and shares are approximate.", "A shell's centre is the mean energy of the middle 80% of its filled states, over all its element's atoms, and its marks are the means around their 10% and 90% points. Its count includes its share of the bonds, so a formally empty shell has one too.", "Energies are from the Fermi level, and states are counted down to −12 eV, or −17 for Sb 5s and Sb 5p. A shell may have gaps between its marks, so its centre is a mean and needn't be a level. Weight in a distant band can pull a mark far out, and the centre too.", "Densities of states are of both spins, and are converged to about 5%, except beside narrow peaks and in dips. Those at the Fermi level are averaged over about 0.1 eV, so beside a steep edge they take in its tail.", "The rest of the states lies in shells that aren't named, such as most elements' outer s, or in no orbital, as between the atoms. Most metals' empty p shells aren't projected on, so their neighbours' counts and shares take in part of that weight.", "The empty d shell of Sr is projected on for the shares, and not for the counts.", "The d shell of Sr is wide enough to take in part of the neighbours' states, so its weight at the Fermi level can be too high.", "These states are calculated without spin–orbit coupling, which would split Sb 5p."], "structure": {"cell": {"a": 4.172, "b": 13.823, "c": 13.268}, "sites": [["Sr", "4c", 0, 0.1635, 0.25], ["Pd", "4a", 0, 0, 0], ["Pd", "8f", 0, 0.1937, 0.5695], ["Pd", "8f", 0, 0.4559, 0.1451], ["Sb", "4c", 0, 0.888, 0.25], ["Sb", "8f", 0, 0.378, 0.542]], "relaxed_in": "r²SCAN", "starting_structure": "a calculated one from the Alexandria database"}, "values": {"filled_shells": {"Pd 4d": {"electrons_per_atom": 9.4, "centre_eV": -3.29, "lower_mark_eV": -5.1, "upper_mark_eV": -1.7}, "Sb 5s": {"electrons_per_atom": 1.6, "centre_eV": -10.15, "lower_mark_eV": -11.2, "upper_mark_eV": -4.1}, "Sb 5p": {"electrons_per_atom": 3.6, "centre_eV": -3.77, "lower_mark_eV": -5.9, "upper_mark_eV": -0.7}}, "states_at_the_fermi_level_per_eV_per_atom": 0.4, "mean_states_per_eV_per_atom_in_ranges_from_the_fermi_level": {"−1.5 to 0 eV": 0.48, "−0.3 to 0 eV": 0.35, "0 to 0.3 eV": 0.42, "0 to 1.5 eV": 0.39}, "shares_at_the_fermi_level_percent": {"Sb 5p": 40, "Pd 4d": 39, "Sr 4d": 9, "Sb 5s": 3, "the rest": 9}, "states_at_the_fermi_level_per_eV_per_atom_of_its_element": {"Sr 4d": 0.33, "Pd 4d": 0.28, "Sb 5s": 0.041, "Sb 5p": 0.48}}, "ground_state": {"method": "r²SCAN", "program": "our DFT code", "energy_above_hull_meV_per_atom": 17, "magnetic_order": "none"}, "notes_on_the_results": {"notes": ["Within 1.5 eV of the Fermi level the density of states, per eV and atom and averaged over about 0.1 eV, is highest (0.67) at the lower end of that range. Within 1.5 eV of the Fermi level it is lowest (0.30) at +1.20 eV."]}, "run_times": {"this_property": ["Our DFT code, r²SCAN single point with density of states, 2 runs (18 atoms, 243 k-points, 1,445-point k-mesh for the density of states): 2.7 to 3.3 min each on 16 vCPUs (Intel Xeon).", "Of these, the runs added for the analysis of the shells (methods run: r²SCAN) used 43 vCPU-minutes.", "Of these, the runs added for the analysis of the Fermi level (methods run: r²SCAN) used 53 vCPU-minutes.", "A calculation may also rest on runs that weren't added for it."]}}